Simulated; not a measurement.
{"reaction": "HfF(OH)3 → Hf(OH)3 + F", "what": "Loss of F from fluorotrihydroxohafnium as a radical, in the gas", "ligands": {"OH": "hydroxo"}, "about": "Each species is calculated as one uncharged molecule in vacuum, in its lowest form found, whatever its form in a real solid, liquid or vapour. Molecules are chosen to fill series, and some have never been made.", "series": ["Loss of F from MF(OH)3 as a radical, in the gas", "Loss of X from Hf(OH)3X as a radical, in the gas", "Loss of F from HfFZ3 as a radical, in the gas", "Loss of F from HfFₙ(OH)₄₋ₙ as a radical, in the gas"], "method": {"program": "The DFT code, in Gaussian basis sets, with all electrons and scalar relativity (X2C).", "structures": "Shapes, conformers and spins were searched with the learned potential OrbMol-v2. The lowest few of each spin were then relaxed in PBE0-D3(BJ), which also gave the harmonic vibrations. That used x2c-TZVPPall on C and H, and the energies' basis on other atoms.", "energies": "Single points on those structures, each with a search for lower electronic states, in x2c-TZVPPall (quadruple zeta from K on) with added diffuse functions, and with no counterpoise correction. Open shells are unrestricted, and so is a singlet where that lowers it. Each species has the spin that is lowest in ωB97M-V, which is the main method. ωB97M(2) is a double hybrid. Its second-order term can fail badly for a partly filled d shell, above all in the first row.", "CCSD(T)": "On restricted Hartree–Fock orbitals, in x2c-TZVPPall, plus MP2's change on going to x2c-QZVPPall with added diffuse functions. Hf to Hg instead have cc-pwCVTZ-PP and cc-pwCVQZ-PP, with core potentials. The valence is correlated, with any shells just under it, and the rest is frozen. It isn't extrapolated to a complete basis.", "thermal_terms": "An ideal gas at 1 bar, of rigid rotors with PBE0-D3(BJ)'s unscaled harmonic vibrations. The entropy of modes under about 100 cm⁻¹ is damped by Grimme's formula. Only one conformer counts, so entropies and free energies of floppy molecules are rough. All the methods share these terms, and the spin–orbit shift.", "charges_and_bond_orders": "Intrinsic charges and spin populations come from the DFT code's own form of intrinsic atomic orbitals, and bond orders are Wiberg–Mayer indices in similar orbitals.", "spin_orbit_coupling": "Its shift is that of self-consistent two-component PBE0, in a triple-zeta basis with spin–orbit core potentials on heavy atoms. A light degenerate radical has its first-order lowering instead, and a free F, Cl or Br atom has its hydride's shift plus that lowering (an atom's from the DFT code's built-in PBE atom)."}, "check_against_measurements": "This reaction counts as unchecked, as the check had too few cases like it. On 30 measured transition metals' bond enthalpies (nearly all to F, Cl or methyl, and none of them to Zr or Hf), ωB97M-V is off by a mean of 18 kJ/mol (4.8%), and passes the marks that were set beforehand.", "check_of_the_search": "Of 139 random reactions that were searched again, with 2.5 times the effort and other random starts, 0 of 263 species and 2 of 32 saddles came out over 4 kJ/mol lower. The largest fall in a barrier was 41 kJ/mol (13%). The reaction enthalpies moved by a mean of 0.1 kJ/mol (0.04%). That leaves out 1 whose repeat hadn't ended.", "products_less_reactants": {"enthalpy_at_298_K_kJ_per_mol": {"ωB97M-V": 664.9, "PBE0-D3(BJ)": 646.9, "r²SCAN-D4": 659.0, "ωB97M(2)": 658.1, "CCSD(T)": 669.3}, "agreement": "The 5 values agree on its sign. They span 22 kJ/mol, or 3% of ωB97M-V's.", "its_parts_kJ_per_mol": {"ωB97M-V electronic energy": 669.1, "spin–orbit shift": -1.8, "PBE0-D3(BJ) zero-point energy": -4.9, "heating to 298 K": 2.5}, "PBE0-D3(BJ)_entropy_at_298_K_J_per_mol_K": 128, "ωB97M-V_Gibbs_energy_at_1_bar_kJ_per_mol": {"298 K": 627, "500 K": 602, "700 K": 577}, "D3(BJ)_dispersion's_part_of_PBE0's_value_kJ_per_mol": 2.2}, "the_broken_bond_in_PBE0-D3(BJ)": {"ligand": "F", "distances_Å": {"Hf–F": 1.912}, "bond_order": 0.78, "relaxed_force_constant_N_per_m": 388, "ligand's_intrinsic_charge_e": -0.53, "ligand's_Bader_charge_e": -0.73, "electronic_energy_to_part_the_unrelaxed_fragments_kJ_per_mol": 670, "their_relaxation_afterwards_kJ_per_mol": {"the rest": -20, "the ligand": 0}}, "ceilings_on_the_rate": {"method": "A rough ceiling, as no path was searched: the equilibrium constant, times the rate at which the two products would rejoin if every collision of hard spheres 5 Å across did so, and at most kT/h. A barrier to rejoining, a change of spin or the need to line up makes the real rate lower, perhaps by powers of ten. It's the forward rate alone, in the high-pressure limit, so a small molecule at a reactor's pressure can be far slower, and a surface far faster. The rates aren't checked against measurements, and an error of 10 kJ/mol changes one 8-fold at 300 °C. The methods share their entropies, whose error can be tenfold too, and isn't in the spread.", "200 °C": {"log10_of_the_rate_per_s": {"ωB97M-V": -56.8, "PBE0-D3(BJ)": -54.8, "r²SCAN-D4": -56.2, "ωB97M(2)": -56.1, "CCSD(T)": -57.3}, "spread_across_methods_in_powers_of_ten": 2.5, "in_ωB97M-V": {"set_by": "the products' parting", "ΔH_kJ_per_mol": 665, "log10_of_the_prefactor_of_exp(−ΔH/RT)_per_s": 16.6}}, "300 °C": {"log10_of_the_rate_per_s": {"ωB97M-V": -44.1, "PBE0-D3(BJ)": -42.4, "r²SCAN-D4": -43.5, "ωB97M(2)": -43.5, "CCSD(T)": -44.5}, "spread_across_methods_in_powers_of_ten": 2.0, "in_ωB97M-V": {"set_by": "the products' parting", "ΔH_kJ_per_mol": 665, "log10_of_the_prefactor_of_exp(−ΔH/RT)_per_s": 16.5}}, "400 °C": {"log10_of_the_rate_per_s": {"ωB97M-V": -35.1, "PBE0-D3(BJ)": -33.7, "r²SCAN-D4": -34.7, "ωB97M(2)": -34.6, "CCSD(T)": -35.5}, "spread_across_methods_in_powers_of_ten": 1.7, "in_ωB97M-V": {"set_by": "the products' parting", "ΔH_kJ_per_mol": 665, "log10_of_the_prefactor_of_exp(−ΔH/RT)_per_s": 16.5}}}, "species": [{"species": "HfF(OH)3", "name": "fluorotrihydroxohafnium", "formula": "H3FHfO3", "spin": "singlet", "starts_relaxed": {"by the learned potential": 32, "by DFT, until clearly higher": 3}, "in_PBE0-D3(BJ)": {"bonds_to_the_centre": [{"ligand": "F", "count": 1, "distances_Å": {"Hf–F": 1.912}, "bond_order": 0.78, "relaxed_force_constant_N_per_m": 388, "ligand's_intrinsic_charge_e": -0.53}, {"ligand": "OH", "count": 3, "distances_Å": {"Hf–O": 1.916}, "bond_order": 1.01, "relaxed_force_constant_N_per_m": 329, "ligand's_intrinsic_charge_e": -0.4}], "angles_degrees": {"F–Hf–O": [109], "O–Hf–O": [110]}, "centre's_charge_e": {"intrinsic": 1.73, "Bader": 2.75}, "dipole_moment_D": 3.07, "highest_filled_level_eV": -9.16, "orbital_gap_eV": 8.54, "zero_point_energy_kJ_per_mol": 101.8, "entropy_at_298_K_J_per_mol_K": 392, "strongest_harmonic_infrared_bands_[cm⁻¹,km/mol]": [[210, 189], [276, 411], [628, 143], [686, 327], [4023, 608]], "atoms_Å": "Hf 0.000 0.000 0.000; F -0.119 -1.808 -0.608; O -0.286 1.165 -1.494; H 0.001 1.815 -2.125; O -1.344 0.283 1.335; H -2.144 0.681 1.661; O 1.745 0.281 0.739; H 2.343 0.451 1.458"}}, {"species": "Hf(OH)3", "name": "trihydroxohafnium", "formula": "H3HfO3", "spin": "doublet", "⟨S²⟩_in_ωB97M-V": 0.751, "starts_relaxed": {"by the learned potential": 32, "by DFT, until clearly higher": 5}, "in_PBE0-D3(BJ)": {"bonds_to_the_centre": [{"ligand": "OH", "count": 3, "distances_Å": {"Hf–O": 1.916}, "bond_order": 1.03, "relaxed_force_constant_N_per_m": 347, "ligand's_intrinsic_charge_e": -0.4}], "angles_degrees": {"O–Hf–O": [120]}, "centre's_charge_e": {"intrinsic": 1.21, "Bader": 2.12}, "centre's_intrinsic_spin_population": 1.03, "dipole_moment_D": 0.01, "highest_filled_level_eV": -4.64, "orbital_gap_eV": 3.21, "zero_point_energy_kJ_per_mol": 96.9, "entropy_at_298_K_J_per_mol_K": 362, "strongest_harmonic_infrared_bands_[cm⁻¹,km/mol]": [[151, 26], [271, 439], [328, 228], [680, 319], [4022, 566]], "atoms_Å": "Hf 0.000 0.000 0.000; O -0.170 -1.172 1.506; H -0.482 -1.474 2.352; O 1.139 -0.480 -1.464; H 1.747 -1.013 -1.964; O -0.974 1.650 -0.043; H -1.268 2.484 -0.390"}}, {"species": "F", "name": "fluorine atom", "formula": "F", "smiles": "[F]", "spin": "doublet", "⟨S²⟩_in_ωB97M-V": 0.752}], "run_times": ["search over shapes, conformers and spins, with the learned potential OrbMol-v2, 2 runs (7 to 8 atoms): 29 to 32 s each on 4 vCPUs (AMD EPYC).", "PBE0-D3(BJ) relaxations and vibrations, in the DFT code, 3 runs (1 to 8 atoms): 4 to 889 s each on 4 vCPUs (AMD EPYC).", "single points in four functionals, with PBE0's charges and bond orders, in the DFT code, 3 runs (1 to 8 atoms): 3 to 158 s each on 4 vCPUs (AMD EPYC).", "PBE0 single points without and with spin–orbit coupling, in the DFT code, 3 runs (2 to 8 atoms): 3 to 45 s each on 4 vCPUs (AMD EPYC).", "CCSD(T) in a triple-zeta basis, and MP2 in a quadruple-zeta one, in the DFT code (8 atoms): 44 s on 16 vCPUs (AMD EPYC).", "CCSD(T) in a triple-zeta basis, and MP2 in a quadruple-zeta one, in the DFT code (7 atoms): 176 s on 8 vCPUs (AMD EPYC).", "CCSD(T) in a triple-zeta basis, and MP2 in a quadruple-zeta one, in the DFT code (1 atoms): 4 s on 4 vCPUs (AMD EPYC).", "PBE0-D3(BJ) single points of the two unrelaxed fragments, in the DFT code (7 atoms): 16 s on 4 vCPUs (AMD EPYC)."]}